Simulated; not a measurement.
{"formula": "BiCuOTe", "space_group": "P4/nmm", "property": "shifts of the vibrations at Γ with pressure", "method": {"name": "harmonic modes at Γ, from force constants by perturbation theory in r²SCAN, in cells with 1% less and more volume, with the shape and atoms relaxed", "program": "The DFT code, with our own scripts for the modes and their slopes", "known_error": "In our tests on 14 insulators without moments, half of 62 measured slopes, all under 10 cm⁻¹ per GPa, were met within 0.4, and nine in ten within 1.1."}, "notes": ["A Grüneisen parameter is −d ln ν/d ln V, and a slope is that times the frequency over the bulk modulus, both at zero pressure and 0 K.", "Under 50 cm⁻¹ neither a Grüneisen parameter nor a slope counts as a value, since a small error in the forces can change them much.", "In our tests, two codes' Grüneisen parameters differed by up to 0.15 for lines above 170 cm⁻¹, and mostly by up to 0.4 for those from 90 to 150, and none under 90 was compared. For a line near 90 cm⁻¹ that pressure softens fast, they were −5.9 and −4.4.", "Polar modes are taken at their transverse frequencies.", "In our tests on 20 non-magnetic metals in r²SCAN, 1.5 times the k-points along each axis changed the highest line's Grüneisen parameter by 3% or less in 18, and by 10 and 14% in the other two.", "The k-points can move a metal's low modes far: in our tests a denser mesh raised one by half in one metal, and made a large imaginary one real in another.", "The vibrations are calculated without spin–orbit coupling, which can shift them with such heavy atoms.", "The remaining notes are on the crystal's structure and ground state.", "r²SCAN puts Cu's and Ag's filled d levels too high, so such a compound's gap is typically 0.6 to 1.1 eV too narrow, and can close."], "caution": "Some of these results are doubtful; see the notes after them.", "values": {"highest_mode_slope_cm-1_per_GPa": 6.9, "highest_mode_gruneisen_parameter": 1.38, "least_gruneisen_parameter_of_modes_from_50_cm-1": 0.97, "modes": [{"frequency_cm-1": 31, "symmetry": "Eu", "allowed_in": "infrared", "gruneisen_parameter": null, "slope_cm-1_per_GPa": null, "kinetic_energy_and_motion": "Bi 48%, Te 37%"}, {"frequency_cm-1": 46, "symmetry": "Eg", "allowed_in": "Raman", "gruneisen_parameter": null, "slope_cm-1_per_GPa": null, "kinetic_energy_and_motion": "Cu 44%, Te 38%, Bi 18%"}, {"frequency_cm-1": 55, "symmetry": "Eg", "allowed_in": "Raman", "gruneisen_parameter": 6.0, "slope_cm-1_per_GPa": 4.5, "kinetic_energy_and_motion": "Bi 81%"}, {"frequency_cm-1": 66, "symmetry": "A2u", "allowed_in": "infrared", "gruneisen_parameter": 3.8, "slope_cm-1_per_GPa": 3.3, "kinetic_energy_and_motion": "Bi 46%, Te 43%"}, {"frequency_cm-1": 102, "symmetry": "Eu", "allowed_in": "infrared", "gruneisen_parameter": 2.9, "slope_cm-1_per_GPa": 4.0, "kinetic_energy_and_motion": "Cu 69%, Te 26%"}, {"frequency_cm-1": 118, "symmetry": "B1g", "allowed_in": "Raman", "gruneisen_parameter": 2.1, "slope_cm-1_per_GPa": 3.3, "kinetic_energy_and_motion": "Cu 100%"}, {"frequency_cm-1": 129, "symmetry": "Eg", "allowed_in": "Raman", "gruneisen_parameter": 2.6, "slope_cm-1_per_GPa": 4.4, "kinetic_energy_and_motion": "Cu 50%, Te 50%"}, {"frequency_cm-1": 133, "symmetry": "A1g", "allowed_in": "Raman", "gruneisen_parameter": 1.3, "slope_cm-1_per_GPa": 2.3, "kinetic_energy_and_motion": "Te 74%, Bi 26%"}, {"frequency_cm-1": 145, "symmetry": "A1g", "allowed_in": "Raman", "gruneisen_parameter": 1.5, "slope_cm-1_per_GPa": 3.0, "kinetic_energy_and_motion": "Bi 74%, Te 26%"}, {"frequency_cm-1": 147, "symmetry": "A2u", "allowed_in": "infrared", "gruneisen_parameter": 2.0, "slope_cm-1_per_GPa": 4.0, "kinetic_energy_and_motion": "Cu 73%, Te 24%"}, {"frequency_cm-1": 217, "symmetry": "Eu", "allowed_in": "infrared", "gruneisen_parameter": 2.46, "slope_cm-1_per_GPa": 7.1, "kinetic_energy_and_motion": "O 91%; stretches Bi–O"}, {"frequency_cm-1": 335, "symmetry": "B1g", "allowed_in": "Raman", "gruneisen_parameter": 1.04, "slope_cm-1_per_GPa": 4.7, "kinetic_energy_and_motion": "O 100%; stretches Bi–O"}, {"frequency_cm-1": 372, "symmetry": "A2u", "allowed_in": "infrared", "gruneisen_parameter": 0.97, "slope_cm-1_per_GPa": 4.8, "kinetic_energy_and_motion": "O 93%; stretches Bi–O"}, {"frequency_cm-1": 374, "symmetry": "Eg", "allowed_in": "Raman", "gruneisen_parameter": 1.38, "slope_cm-1_per_GPa": 6.9, "kinetic_energy_and_motion": "O 100%; stretches Bi–O"}], "bulk_modulus_GPa": 75, "percent_change_of_axes_for_1_percent_of_volume": {"a": 0.27, "c": 0.47}}, "structure": {"origin_choice": 2, "cell": {"a": 4.026, "c": 9.644}, "sites": [["Bi", "2c", 0.25, 0.25, 0.3741], ["Cu", "2a", 0.75, 0.25, 0], ["O", "2b", 0.75, 0.25, 0.5], ["Te", "2c", 0.25, 0.25, 0.8219]], "relaxed_in": "r²SCAN", "starting_structure": "a calculated one from the Materials Project"}, "ground_state": {"method": "r²SCAN", "program": "dft", "energy_above_hull_meV_per_atom": 24, "magnetic_order": "none"}, "notes_on_the_results": {"notes": ["In its harmonic spectrum, by frozen waves, a mode at Γ or on the zone's boundary is too soft, beside the calculation's noise, to be sure of its frequency or that it's real.", "The remaining notes are on the crystal's structure and ground state.", "Spin–orbit coupling takes the ground state's density of states at the Fermi level from 0.00 to 0.04 per eV per atom."]}, "run_times": {"this_property": ["r²SCAN relaxation in a fixed cell, 5 runs (8 atoms, 576 k-points): from 8 s (1 step) to 14 s (3 steps) on 16 vCPUs (AMD EPYC), summing to 56 s.", "r²SCAN DFPT Γ-point phonons with their ground state, 3 runs (8 atoms, 576 k-points): 5.7 to 6.3 min each on 16 vCPUs, summing to 18 min.", "Together these used 5.1 vCPU-hours."]}}